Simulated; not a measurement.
{"formula": "LiLa2AgO2S2", "space_group": "P-4m2", "property": "refractive index and optical absorption", "method": {"name": "r²SCAN by independent particles, moved to HSE06's gap, without excitons, local fields, phonons or spin–orbit coupling", "program": "dft", "known_error": "In our tests on 54 crystals with direct gaps over 1.2 eV, it missed the refractive index measured below the gap by 3% on average, while Abbe numbers were about a quarter too high, and absorption near the edge was often only half the measured."}, "notes": ["r²SCAN misplaces the f levels of La, so the transitions from or to them are unreliable.", "The onsets share the error of HSE06's gap. In our tests on 80 compounds of Cu or Ag, HSE06 missed the measured gap by 0.35 eV on average, and was usually too narrow.", "The remaining notes are on the crystal's structure and ground state.", "r²SCAN puts Cu's and Ag's filled d levels too high, so such a compound's gap is typically 0.6 to 1.1 eV too narrow, and can close."], "values": {"refractive_index_at_long_wavelengths": 2.32, "electronic_permittivity": 5.38, "refractive_index_at_589_nm": 2.42, "refractive_index_at_589_nm_by_polarisation": {"across c": 2.44, "along c": 2.39}, "birefringence_at_long_wavelengths": 0.043, "birefringence_at_589_nm": 0.053, "abbe_number": 17, "onset_of_direct_absorption_at_1_per_μm_eV": 3.38, "onset_above_band_gap_eV": 0.05, "onset_of_direct_absorption_at_10_per_μm_eV": 3.88, "direct_absorption_at_589_nm_per_μm": 0, "efficiency_of_an_ideal_solar_cell_0.5_μm_thick_by_direct_absorption_percent": 1.8}, "structure": {"cell": {"a": 4.048, "c": 8.917}, "sites": [["Li", "1a", 0, 0, 0], ["Ag", "1b", 0.5, 0.5, 0], ["La", "2g", 0, 0.5, 0.3612], ["O", "1c", 0.5, 0.5, 0.5], ["O", "1d", 0, 0, 0.5], ["S", "2g", 0, 0.5, 0.8228]], "relaxed_in": "r²SCAN", "starting_structure": "a calculated one from the Open Quantum Materials Database"}, "ground_state": {"method": "r²SCAN", "program": "dft", "energy_above_hull_meV_per_atom": 1, "magnetic_order": "none"}, "notes_on_the_results": {"notes": ["Every transition is moved up by 0.59 eV, which makes the least direct gap 3.33 eV, as in HSE06. That is also its band gap.", "The transition across r²SCAN's least direct gap, at Γ, is allowed: its Kane energy 2|p|²/m is 2.60 eV, as a mean over polarisations (3.9 across c and 0.00 along c). That is summed over the 2 transitions within about 0.03 eV of the lowest.", "Some polarisation reaches 1 per μm at 3.36 eV, and at 3.70 eV all of them do, a spread of 0.34 eV. By axis, it is first reached at 3.36 eV across c and 3.70 eV along c.", "Up to 10 eV, the mean ε₂, smoothed by 0.1 eV, has peaks of 7.2 at 5.5 eV and 7.9 at 8.1 eV."]}, "run_times": {"this_property": ["HSE06 single point (8 atoms, 64 k-points): 10 s on 16 vCPUs (AMD EPYC).", "r²SCAN single point with independent-particle optics (8 atoms, 128 k-points, 88 bands, k·p interpolation between the k-points): 53 s on 4 vCPUs (Intel Xeon).", "r²SCAN single point with independent-particle optics (8 atoms, 128 k-points, 1 k-point for the optics, 39 empty bands): 21 s on 4 vCPUs (Intel Xeon).", "Together these used 7.6 vCPU-minutes."]}}